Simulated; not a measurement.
{"series": "Bi on C's site in diamond, at each charge, as a scatterer of heat", "what_changes": "the charge", "about": "These values are gathered from the members' own records, and the series may have further members that aren't given here. A pair of members is compared in the methods that have both. The methods disagree on it if two put it in opposite orders, each by more than any stated margin, and it's otherwise too close to tell if one is within that margin. Signs are counted likewise. A percentage is null where the mean size is within the margin. Agreement between methods doesn't show that they're right.", "quantities": [{"quantity": "the thermal resistivity that 1e20 defects per cm³ add at 300 K, in m K/kW", "methods_and_checks": ["Each value is from VASP's force constants in that method, our T-matrix for one defect, and phono3py's Boltzmann equation, with our own sum over the three lowest branches. HSE06 and PBEsol take part of their force constants from r²SCAN, so the three aren't independent. Scattering by free carriers is left out, and for dopants that give them the measured added resistivity is typically four times r²SCAN's. For other impurities r²SCAN's is typically off by a factor of 1.6, either way. Both missed our pass mark of 1.5. Defects nearly always lower the conductivity, so the tally of signs says little here."], "members": [{"member": "a charge of +1", "r²SCAN": 2.06, "HSE06": 1.91, "PBEsol": 1.99}, {"member": "a charge of 0", "r²SCAN": 2.32, "HSE06": 2.16, "PBEsol": 2.19}], "agreement": {"all methods": {"on_each_member's_sign": {"agree": 2, "disagree": 0}, "on_each_pair's_order": {"agree": 1, "disagree": 0}}, "HSE06 against r²SCAN": {"on_each_member's_sign": {"agree": 2, "disagree": 0}, "on_each_pair's_order": {"agree": 1, "disagree": 0}, "mean_difference": -0.155, "mean_absolute_difference_as_percent_of_the_mean_size": 7.1, "mean_absolute_difference_in_changes_between_members_as_percent_of_their_mean_size": 3.8}, "PBEsol against r²SCAN": {"on_each_member's_sign": {"agree": 2, "disagree": 0}, "on_each_pair's_order": {"agree": 1, "disagree": 0}, "mean_difference": -0.1, "mean_absolute_difference_as_percent_of_the_mean_size": 4.6, "mean_absolute_difference_in_changes_between_members_as_percent_of_their_mean_size": 23.1}}}, {"quantity": "the fall in the conductivity, as a mean over directions, at 300 K with 1e20 defects per cm³, in per cent", "methods_and_checks": ["Each value is from VASP's force constants in that method, our T-matrix for one defect, and phono3py's Boltzmann equation, with our own sum over the three lowest branches. HSE06 and PBEsol take part of their force constants from r²SCAN, so the three aren't independent. Scattering by free carriers is left out, and for dopants that give them the measured added resistivity is typically four times r²SCAN's. For other impurities r²SCAN's is typically off by a factor of 1.6, either way. Both missed our pass mark of 1.5. Defects nearly always lower the conductivity, so the tally of signs says little here."], "members": [{"member": "a charge of +1", "r²SCAN": 82.2, "HSE06": 82.7, "PBEsol": 81.6}, {"member": "a charge of 0", "r²SCAN": 83.9, "HSE06": 84.5, "PBEsol": 83.0}], "agreement": {"margin": 1.0, "all methods": {"on_each_member's_sign": {"agree": 2, "disagree": 0}, "on_each_pair's_order": {"agree": 1, "disagree": 0}}, "HSE06 against r²SCAN": {"on_each_member's_sign": {"agree": 2, "disagree": 0}, "on_each_pair's_order": {"agree": 1, "disagree": 0}, "mean_difference": 0.55, "mean_absolute_difference_as_percent_of_the_mean_size": 0.7, "mean_absolute_difference_in_changes_between_members_as_percent_of_their_mean_size": 5.9}, "PBEsol against r²SCAN": {"on_each_member's_sign": {"agree": 2, "disagree": 0}, "on_each_pair's_order": {"agree": 1, "disagree": 0}, "mean_difference": -0.75, "mean_absolute_difference_as_percent_of_the_mean_size": 0.9, "mean_absolute_difference_in_changes_between_members_as_percent_of_their_mean_size": 17.6}}}, {"quantity": "the guest's mean stiffness against being moved alone, as a change in per cent from that of the atom that it replaces", "methods_and_checks": ["Each value is from VASP's force constants in that method, our T-matrix for one defect, and phono3py's Boltzmann equation, with our own sum over the three lowest branches. HSE06 and PBEsol take part of their force constants from r²SCAN, so the three aren't independent. Scattering by free carriers is left out, and for dopants that give them the measured added resistivity is typically four times r²SCAN's. For other impurities r²SCAN's is typically off by a factor of 1.6, either way. Both missed our pass mark of 1.5."], "members": [{"member": "a charge of +1", "r²SCAN": 23.0, "HSE06": 21.0, "PBEsol": 23.0}, {"member": "a charge of 0", "r²SCAN": 16.0, "HSE06": 13.0, "PBEsol": 16.0}], "agreement": {"margin": 2.0, "all methods": {"on_each_member's_sign": {"agree": 2, "disagree": 0}, "on_each_pair's_order": {"agree": 1, "disagree": 0}}, "HSE06 against r²SCAN": {"on_each_member's_sign": {"agree": 2, "disagree": 0}, "on_each_pair's_order": {"agree": 1, "disagree": 0}, "mean_difference": -2.5, "mean_absolute_difference_as_percent_of_the_mean_size": 12.8, "mean_absolute_difference_in_changes_between_members_as_percent_of_their_mean_size": 14.3}, "PBEsol against r²SCAN": {"on_each_member's_sign": {"agree": 2, "disagree": 0}, "on_each_pair's_order": {"agree": 1, "disagree": 0}, "mean_difference": 0.0, "mean_absolute_difference_as_percent_of_the_mean_size": 0.0, "mean_absolute_difference_in_changes_between_members_as_percent_of_their_mean_size": 0.0}}}]}